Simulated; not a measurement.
{"formula": "CaScZn4", "space_group": "F-43m", "property": "electric field gradients and quadrupole couplings", "method": {"name": "r²SCAN", "program": "dft", "known_error": "In our tests on 74 crystals, 83 quadrupole couplings of various elements lay typically 10% from the measured ones, and within 25% four times in five, though small ones can be far off."}, "notes": ["The gradients are for atoms at rest. Vzz is the tensor's principal value of largest size. A coupling is the size of eQVzz/h, for the isotope's tabulated quadrupole moment Q (Stone, IAEA, INDC(NDS)-0833, 2021)."], "values": {"sites": {"Ca": {"Vzz_1e21_V_per_m2": 0.0}, "Sc": {"Vzz_1e21_V_per_m2": 0.0}, "Zn": {"Vzz_1e21_V_per_m2": 1.84, "asymmetry": 0.0, "Vzz_axis": "along ⟨111⟩", "isotope": "67Zn", "quadrupole_coupling_size_MHz": 5.42, "highest_NQR_line_MHz": 1.63}}}, "structure": {"cell": {"a": 7.541}, "sites": [["Ca", "4a", 0, 0, 0], ["Sc", "4c", 0.25, 0.25, 0.25], ["Zn", "16e", 0.624, 0.624, 0.624]], "relaxed_in": "r²SCAN", "starting_structure": "a calculated one from the Alexandria database"}, "ground_state": {"method": "r²SCAN", "program": "dft", "energy_above_hull_meV_per_atom": 62, "magnetic_order": "none"}, "notes_on_the_results": {"notes": ["Among the atoms of Zn, Vzz lies along 4 different directions."]}, "run_times": {"this_property": ["r²SCAN single point with electric field gradients, 2 runs (6 atoms): 25 s (12×12×12 k-mesh) and 44 s (16×16×16 k-mesh) on 4 vCPUs (Intel Xeon)."]}}